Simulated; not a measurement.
{"fragment": "Al(CH3)3", "formula": "AlC3H9", "face": "Al₃Ta(110)", "about": "Part of a network of reactions for the thermal atomic layer deposition of Al3Ta on itself. The slab was cut from the crystal at rev-vdW-DF2's lattice (a = 3.846, c = 8.550 Å), and is 8.1 Å thick, with its lowest 57% of atoms held and Al outermost. In rev-vdW-DF2 it had the lowest surface energy of 23 endings of 9 low-index faces that aren't polar, each in its smallest cell, at chemical potentials midway between those of the film's equilibria with its two neighbouring solids. In rev-vdW-DF2's tests of this slab with Cl, CO and an adatom, a finer k-mesh than the energies' moved an energy of adsorption by up to 0.01 eV (0.7%), a wider cell (where the site was the same) by 0.01 eV (0.6%), and more held layers by 0.04 eV (2.3%), where the percentages are of those energies' mean size.", "method": "Plane-wave PAW DFT. rev-vdW-DF2 made the structures and vibrations, from starts that learned potentials proposed, and r²SCAN+rVV10, optB88-vdW and RPBE are single points on those structures. optB88-vdW is close kin to rev-vdW-DF2, so their agreement shows little, and RPBE has no dispersion, so it binds large fragments too weakly. A star marks what is adsorbed. Each fragment is alone in its cell on a clean face, where a film that grows is crowded and rough. Energies are electronic, with no zero-point energy unless they say so. The slab is Al66Ta18, with its lowest 48 atoms held, in a cell of 1.40 nm² by 25 Å, with a dipole correction. Its k-mesh is 2×2 shifted for structures and 3×3 for energies, which are extrapolated from a Gaussian smearing of 0.2 eV. Each energy had a search for lower electronic states. rev-vdW-DF2's also tested for a magnet, and the other methods have spin only where it found one. Free molecules and solids were relaxed in rev-vdW-DF2 too, in cells and meshes of their own, and each method has one cutoff for them and the slab. Atoms count as bonded within 1.22 times the sum of their covalent radii plus 0.1 Å, and hollows of different stacking aren't told apart. Wavenumbers are with the slab held still, so by the reduced mass the stretch of a bond to one of its atoms is too low, by up to about half where that atom is much the lighter.", "search": "The learned potential PET-MAD relaxed 112 starts, which were made by bringing the free molecule down onto the face, and as that could put its centre on the slab, 48 more that were docked. It then tried 64 changes to the lowest. Another learned potential relaxed 144 more starts. DFT relaxed 5 of the proposed structures.", "known_errors": ["Against 9 binding energies of H, O and small molecules on Ru, Rh and Ir, derived from measurements, the mean absolute error was 0.33 eV (29% of the mean size) in rev-vdW-DF2, 0.49 (43%) in r²SCAN+rVV10, 0.33 (29%) in optB88-vdW and 0.29 (25%) in RPBE. In rev-vdW-DF2, all of them were too strong. RPBE's error is mostly that of NH₃ and two alkanes, which it binds too weakly or not at all. In rev-vdW-DF2, 7 differences between them of over 0.2 eV (0.61 on average) were 25% off, and 100% had the right sign. So rev-vdW-DF2 missed our pass mark (0.2 eV and 25%, with differences under 50% off and 85% right in sign). Trends between faces are barely tested. No measured case had a halogen, a precursor or a large ligand, or was on Mo or a compound.", "In all 26 whole reactions that were checked against tabulated enthalpies (of metal halides, carbonyls and RuO₄), all four methods put the way from the gaseous precursor to the film too far uphill, by a mean 1.6 to 1.9 eV a molecule (47% to 57% of the mean size). Their spread doesn't show this error, and how it's shared among the steps is unknown.", "A random 75 early fragments were searched again, about three times as hard and from another seed. In rev-vdW-DF2 that found a state over 0.1 eV lower (3% of a mean formation energy) in 6 of them, by at most 0.8 eV. The larger ones among them had had about 50 to 65 starts on PET-MAD, where later ones have 112."], "first_starts_that_became_something_else_on_PET-MAD": {"Al(CH3)2* + CH3*": 4}, "adsorption_energy_eV": {"reaction": "Al(CH3)3(g) → Al(CH3)3*", "rev-vdW-DF2": -1.18, "r²SCAN+rVV10": -1.39, "optB88-vdW": -1.12, "RPBE": -0.26, "range": "1.13 eV, 114% of their mean size (0.27 eV without RPBE)", "signs": "agree"}, "formation_energy_eV": {"reaction": "Al(solid) + 3 CH4(g) → Al(CH3)3* + 1.5 H2(g)", "rev-vdW-DF2": 0.83, "r²SCAN+rVV10": 0.79, "optB88-vdW": 0.7, "RPBE": 1.84, "range": "1.14 eV, 110% of their mean size (0.13 eV without RPBE)", "signs": "agree"}, "desorption": {"about": "Whole, by detailed balance with an ideal gas, assuming that every collision sticks with no barrier, on 15 sites a nm². It may react sooner. The adsorbate's atoms vibrate harmonically on a rigid slab, with imaginary modes and those under 50 cm⁻¹ raised to that, which understates the entropy of what is loosely bound.", "°C": [200, 300, 400], "rev-vdW-DF2_zero_point_change_on_adsorbing_eV": 0.04, "free_energy_of_adsorption_at_10_Pa_eV": {"rev-vdW-DF2": [0.24, 0.52, 0.8], "r²SCAN+rVV10": [0.02, 0.31, 0.59], "optB88-vdW": [0.29, 0.57, 0.85]}, "log10_rate_constant_per_s": {"rev-vdW-DF2": [6.5, 8.5, 9.9], "r²SCAN+rVV10": [4.2, 6.6, 8.3], "optB88-vdW": [7.0, 9.0, 10.3], "range": [2.8, 2.4, 2.0]}, "unbound_at_this_structure_or_too_weakly_bound_for_a_rate_in": ["RPBE"]}, "in_rev-vdW-DF2": {"bonded": "Al to 2 Al and 1 Ta; C to 1 Al (×2)", "bonds_to_the_slab_Å": {"Al1–Al(s)": [2.63, 2.63], "Al1–Ta(s)": [2.87], "C6–Al(s)": [2.21], "C10–Al(s)": [2.21]}, "own_bonds_Å": {"Al1–C2": 1.98, "Al1–C6": 2.21, "Al1–C10": 2.21}, "bader_charge_e": -0.85, "bader_charges_e": {"Al1": 1.54, "C2": -0.69, "C6": -0.86, "C10": -0.86}, "work_function_eV": {"clean": 4.01, "with_it": 3.82}, "d_band_centre_of_the_bonded_atoms_when_clean_eV": 0.47, "largest_move_of_a_slab_atom_Å": 0.13, "wavenumbers_cm-1": "50 94 102 119 123 143 144 193 196 245 282 314 374 384 528 569 604 615 660 661 670 1180 1187 1212 1373 1384 1384 1395 1396 1409 2903 2908 2910 2962 2970 2973 2979 2990 2992", "poses_and_their_eV_above_it_on_the_structures_mesh": [["Al to 2 Al and 1 Ta; C to 1 Al (×2)", 0.0], ["Al to 3 Al and 1 Ta; C to 1 Al", 0.03]], "structure_Å": "Al1 0.00 0.00 1.60; C2 -0.03 1.35 3.05; H3 0.85 2.01 2.99; H4 -0.92 1.99 2.97; H5 -0.04 0.89 4.05; C6 -1.58 -1.38 2.30; H7 -2.52 -0.84 2.45; H8 -1.00 -1.28 3.23; H9 -1.81 -2.46 2.28; C10 1.60 -1.35 2.30; H11 2.55 -0.81 2.42; H12 1.05 -1.21 3.25; H13 1.82 -2.43 2.30; Ta(s) 0.00 0.51 -1.22; Al(s) 1.43 -1.62 0.11; Al(s) -1.42 -1.63 0.11"}, "doubts": ["Some of these results are doubtful; see the notes after them."], "notes_on_the_results": {"doubts": ["In DFT 2 of its 5 starts didn't stay whole, and the lowest of those became Al(CH3)2* + CH3*, so this minimum may be a high and short-lived one, whose energy is no guide to how strongly the face binds it."]}, "run_times": ["a search for a fragment's poses with the learned potential PET-MAD (97 atoms): 1,366 s on 16 vCPUs (Intel Xeon).", "relaxations with a learned potential, and not DFT (97 atoms): 26 s on one shared H100.", "rev-vdW-DF2 relaxation of a slab, 6 runs (84 to 97 atoms): 35 to 240 s each on 16 vCPUs (AMD EPYC, Intel Xeon).", "rev-vdW-DF2 single point on a slab, with a search for lower electronic states, 4 runs (84 to 97 atoms): 18 to 240 s each on 16 vCPUs (AMD EPYC).", "r²SCAN+rVV10 single point on a slab, with a search for lower electronic states, 2 runs (84 to 97 atoms): 126 to 371 s each on 16 vCPUs (AMD EPYC, Intel Xeon).", "optB88-vdW single point on a slab, with a search for lower electronic states, 2 runs (84 to 97 atoms): 29 to 54 s each on 16 vCPUs (AMD EPYC).", "RPBE single point on a slab, with a search for lower electronic states, 2 runs (84 to 97 atoms): 28 to 36 s each on 16 vCPUs (AMD EPYC).", "rev-vdW-DF2 force constants of an adsorbate by finite differences in the DFT code, 3 runs (97 atoms): 352 to 531 s each on 16 vCPUs (AMD EPYC)."]}